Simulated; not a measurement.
{"formula": "Bi2FeTiO6", "space_group": "C2/c", "property": "altermagnetism and spin splitting", "method": {"name": "r²SCAN+U (U = 2.5 eV on Fe and 1.4 eV on Ti)", "program": "dft", "known_error": "Its classing of a given order agreed with a second analysis for all 137 antiferromagnets in our tests, so it is as sure as the calculated order and structure."}, "notes": ["These values belong to the calculated collinear order, which may well not be the real one, and another order would have others.", "The values leave out spin–orbit coupling.", "The remaining notes are on the crystal's structure and ground state.", "In our tests on oxides, the gap in r²SCAN with a U missed measured ones by 0.5 eV on average, and was about as often too wide as too narrow.", "With spin–orbit coupling a gap in r²SCAN+U is usually too narrow, so it needn't be nearer the real one than the gap without.", "r²SCAN+U can choose the wrong magnetic order, or give one to a crystal that really has none."], "values": {"is_altermagnet": false, "largest_spin_moment_within_a_sphere_μB": 3.45}, "structure": {"cell": {"a": 9.652, "b": 5.585, "c": 9.757, "beta": 105.85}, "sites": [["Bi", "8f", 0.1341, 0.2091, 0.6262], ["Fe", "4e", 0, 0.2471, 0.25], ["Ti", "4c", 0.25, 0.25, 0], ["O", "8f", 0.0844, 0.1857, 0.079], ["O", "8f", 0.1598, 0.0449, 0.8384], ["O", "8f", 0.1653, 0.4595, 0.3904]], "relaxed_in": "r²SCAN+U (U = 2.5 eV on Fe and 1.4 eV on Ti)", "starting_structure": "a calculated one from the Open Quantum Materials Database"}, "ground_state": {"method": "r²SCAN+U", "program": "dft", "energy_above_hull_meV_per_atom": 45, "magnetic_order": "antiferromagnetic"}, "notes_on_the_results": {"notes": ["In the calculated order, spins are parallel out to 5.58 Å, and opposed in all of the Fe–Fe pairs at 5.61 Å and in all at 5.64 Å. The real crystal's pattern can be another.", "It isn't an altermagnet, since an inversion takes one spin's atoms to the other's, which makes the two spins' bands the same at every k-point. None of the orders that were searched is one.", "The remaining notes are on the crystal's structure and ground state.", "Another structure of this formula, one from the Materials Project in space group P1, lies 5 meV per atom below the crystal."]}}